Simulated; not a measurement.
{"material": "amorphous Nb₀.₇Zr₀.₃O₂.₃₅ on InGaAs₂", "family": "amorphous insulators on silicon, germanium and other cubic channels", "design": {"channel": "InGaAs2", "host": "Nb", "guest": "Zr", "share": 0.3, "nitrogen": 0}, "what": "one periodic stack of amorphous Nb₀.₇Zr₀.₃O₂.₃₅ and InGaAs₂(001), with two interfaces", "formula": "Ga24In24Nb28Zr12As40O106", "method": "A stack is periodic, with two abrupt interfaces on InGaAs₂(001), and has no native oxide, interlayer, hydrogen or fixed charge. Both of the channel's faces end in Ga and In. The insulator has just enough extra anions to take the electrons of the faces' cut bonds. The channel is an unstrained, ordered cell of eight atoms, and not a random alloy. The insulator was melted and quenched between the faces by the learned potential PET-MAD, with every mass set to 25 u, under restraints that keep the channel whole, its back bonds free of anions, the anions apart and the film unpolarised. Then r²SCAN relaxed it for up to about eight steps at one k-point, with the channel's inner planes held, and lined up the two sides by the potentials at their atoms. The insulator's edges are medians over 6 cells of the glass alone, which PET-MAD quenched and r²SCAN relaxed. They are from PBE0 with 1/ε∞ of exact exchange, in one snapshot of PET-MAD's zero-point and 300 K vibrations. The channel's edges are HSE06's at r²SCAN's lattice, with the valence edge raised as spin–orbit coupling raises r²SCAN's. The code is our DFT code, but for the channel's lattice and spin–orbit shift and the glass's ε∞, which are VASP's.", "check_against_measurements": {"summary": "This method failed its check, against internal photoemission from one group on 12 channels and photoemission from seven groups on silicon. Between channels, a change in the insulator's conduction edge over the channel's valence edge was 0.68 eV off (root mean square), where 0.5 was allowed and predicting no change gives 0.70. A change of insulator was 0.69 eV off for electrons, against 0.64, and 0.87 for holes, against 0.92. Without silica, both were about twice as far off as predicting no change. Against internal photoemission, the conduction edges of insulators other than silica lay 0.5 eV too low on silicon, on average, and 0.5 eV too high on germanium. Barriers for holes were 0.7 eV too high on average, and Al₂O₃'s and HfO₂'s on silicon 0.9 to 2.3 eV too high. Nine of the alloy channels weren't compared, SiGe among them. The channel's gap, which the barrier for electrons subtracts, is unchecked, as are the density, the permittivity and the bonds.", "properties": {}}, "caveats": ["The potential feels no long-range field, and it sets where the ions near the interface end up, and so the interface's dipole. Melting eight pairs again in r²SCAN moved their mean barriers by up to 0.7 eV, and the standard errors leave that out.", "A stack has a gap if r²SCAN gives it over 0.3 eV at its one k-point. The others are averaged in, and the mean is unsound if they are the majority.", "By our own rule, a cell is partly crystallised if its cations' strongest Bragg peak is over half a perfect crystal's. Glassy ones have 0.15 to 0.4 of it, and some lie between.", "The hybrid's gaps of these glasses can miss those of real films by about 2 eV either way. Silica's is 9.9 eV against a measured 8.9 (Afanas'ev and Stesmans, 2000)."], "this_stack": {"electron_barrier_ev": 1.653, "hole_barrier_ev": 3.143, "r2scan_gap_at_one_k_point_ev": 1.482}, "mean_of_all_stacks": {"electron_barrier_ev": 1.512, "hole_barrier_ev": 3.283, "percent_with_a_gap": 100.0}, "partly_crystallised": false, "strongest_bragg_peak_of_the_cations": 0.242, "mean_atom_of_the_channel_faces": {"bonds_to_insulator_anions": 2.188, "bonds_to_insulator_cations": 0.125, "bonds_along_the_face": 0.0, "share_with_under_four_bonds": 0.0}, "largest_force_left_ev_angstrom": 0.045, "quench_ps": 13.8, "structure_from_learned_potential": {"lattice_angstrom": [[11.782, 0.0, 0.0], [0.0, 11.782, 0.0], [0.0, 0.0, 36.567]], "sites_fractional": [["Ga", 0.9513, 0.0039, 0.4086], ["In", 0.2898, 0.2823, 0.4037], ["Ga", 0.9606, 0.4926, 0.4102], ["In", 0.2803, 0.784, 0.4038], ["Ga", 0.4893, 0.9988, 0.3812], ["In", 0.7617, 0.2681, 0.4095], ["Ga", 0.4823, 0.4958, 0.3955], ["In", 0.7546, 0.7827, 0.4097], ["As", 0.1065, 0.3765, 0.371], ["As", 0.3707, 0.1407, 0.354], ["As", 0.0989, 0.8757, 0.3705], ["As", 0.3745, 0.6347, 0.3588], ["As", 0.6165, 0.3701, 0.3639], ["As", 0.8791, 0.1374, 0.3635], ["As", 0.6153, 0.8585, 0.3559], ["As", 0.8718, 0.6325, 0.3676], ["Ga", 0.004, 0.2541, 0.3243], ["In", 0.2351, 0.9915, 0.3232], ["Ga", 0.9996, 0.7466, 0.3251], ["In", 0.2384, 0.4955, 0.3244], ["Ga", 0.5046, 0.2532, 0.3199], ["In", 0.75, 0.0017, 0.3225], ["Ga", 0.4952, 0.7435, 0.3183], ["In", 0.7489, 0.501, 0.3238], ["As", 0.1151, 0.125, 0.2819], ["As", 0.385, 0.375, 0.2819], ["As", 0.1151, 0.625, 0.2819], ["As", 0.385, 0.875, 0.2819], ["As", 0.6151, 0.125, 0.2819], ["As", 0.885, 0.375, 0.2819], ["As", 0.6151, 0.625, 0.2819], ["As", 0.885, 0.875, 0.2819], ["Ga", 0.0, 0.0, 0.2416], ["In", 0.25, 0.25, 0.2416], ["Ga", 0.0, 0.5, 0.2416], ["In", 0.25, 0.75, 0.2416], ["Ga", 0.5, 0.0, 0.2416], ["In", 0.75, 0.25, 0.2416], ["Ga", 0.5, 0.5, 0.2416], ["In", 0.75, 0.75, 0.2416], ["As", 0.1151, 0.375, 0.2014], ["As", 0.385, 0.125, 0.2014], ["As", 0.1151, 0.875, 0.2014], ["As", 0.385, 0.625, 0.2014], ["As", 0.6151, 0.375, 0.2014], ["As", 0.885, 0.125, 0.2014], ["As", 0.6151, 0.875, 0.2014], ["As", 0.885, 0.625, 0.2014], ["Ga", 0.0, 0.25, 0.1611], ["In", 0.25, 0.0, 0.1611], ["Ga", 0.0, 0.75, 0.1611], ["In", 0.25, 0.5, 0.1611], ["Ga", 0.5, 0.25, 0.1611], ["In", 0.75, 0.0, 0.1611], ["Ga", 0.5, 0.75, 0.1611], ["In", 0.75, 0.5, 0.1611], ["As", 0.1151, 0.125, 0.1208], ["As", 0.385, 0.375, 0.1208], ["As", 0.1151, 0.625, 0.1208], ["As", 0.385, 0.875, 0.1208], ["As", 0.6151, 0.125, 0.1208], ["As", 0.885, 0.375, 0.1208], ["As", 0.6151, 0.625, 0.1208], ["As", 0.885, 0.875, 0.1208], ["Ga", 0.0004, 0.9971, 0.0792], ["In", 0.2507, 0.247, 0.0799], ["Ga", 1.0, 0.4988, 0.0796], ["In", 0.25, 0.7502, 0.0809], ["Ga", 0.4984, 0.004, 0.0815], ["In", 0.7595, 0.244, 0.0786], ["Ga", 0.5051, 0.5003, 0.0807], ["In", 0.7485, 0.753, 0.0777], ["As", 0.1183, 0.3744, 0.0397], ["As", 0.3777, 0.1132, 0.0406], ["As", 0.1178, 0.8714, 0.0393], ["As", 0.3927, 0.6308, 0.0417], ["As", 0.6223, 0.3753, 0.0394], ["As", 0.8894, 0.1155, 0.0346], ["As", 0.6168, 0.8958, 0.0392], ["As", 0.8834, 0.6194, 0.0369], ["Ga", 0.0418, 0.2193, 0.9993], ["In", 0.2419, 0.9922, 0.9934], ["Ga", 0.0308, 0.7179, 0.0011], ["In", 0.2648, 0.4993, 0.0029], ["Ga", 0.4944, 0.2468, 0.0062], ["In", 0.7265, 0.0241, 0.9895], ["Ga", 0.4795, 0.7868, 0.0041], ["In", 0.7657, 0.4803, 0.9944], ["O", 0.7706, 0.0444, 0.8855], ["O", 0.0033, 0.9709, 0.6346], ["O", 0.7544, 0.8765, 0.8438], ["O", 0.9496, 0.5763, 0.9452], ["O", 0.7371, 0.4165, 0.6713], ["O", 0.0022, 0.4691, 0.888], ["O", 0.1774, 0.1491, 0.8831], ["O", 0.941, 0.7817, 0.886], ["O", 0.827, 0.5882, 0.8712], ["O", 0.9479, 0.3196, 0.524], ["O", 0.5153, 0.5279, 0.9058], ["Zr", 0.0788, 0.9831, 0.4962], ["Zr", 0.5986, 0.5131, 0.791], ["O", 0.8365, 0.051, 0.8101], ["O", 0.9936, 0.5542, 0.4563], ["Zr", 0.0971, 0.4148, 0.632], ["O", 0.5382, 0.5285, 0.6701], ["Nb", 0.4217, 0.6943, 0.7559], ["O", 0.3224, 0.0288, 0.8105], ["O", 0.3801, 0.4161, 0.4206], ["O", 0.3362, 0.9666, 0.8799], ["O", 0.136, 0.6132, 0.9847], ["O", 0.6131, 0.8295, 0.4452], ["Zr", 0.201, 0.2256, 0.9327], ["O", 0.7529, 0.3748, 0.8859], ["Zr", 0.1174, 0.5426, 0.933], ["O", 0.0184, 0.1999, 0.9465], ["Nb", 0.6666, 0.6164, 0.5441], ["Zr", 0.2444, 0.616, 0.6752], ["O", 0.8947, 0.7018, 0.8155], ["O", 0.7531, 0.9324, 0.6589], ["O", 0.3743, 0.9438, 0.4153], ["Nb", 0.0948, 0.8504, 0.917], ["Nb", 0.9632, 0.6999, 0.4874], ["O", 0.12, 0.6611, 0.8924], ["O", 0.9749, 0.3291, 0.6614], ["O", 0.8948, 0.5065, 0.7317], ["O", 0.9316, 0.2074, 0.8706], ["O", 0.093, 0.5769, 0.8109], ["O", 0.2482, 0.7915, 0.921], ["O", 0.5547, 0.697, 0.9703], ["Nb", 0.7751, 0.7842, 0.6474], ["O", 0.0264, 0.6964, 0.7376], ["O", 0.1524, 0.7624, 0.6647], ["O", 0.5421, 0.3023, 0.9117], ["O", 0.5497, 0.6442, 0.5027], ["O", 0.6658, 0.4268, 0.7431], ["O", 0.4713, 0.7536, 0.9026], ["O", 0.7199, 0.5572, 0.9421], ["O", 0.7496, 0.0078, 0.5744], ["O", 0.1093, 0.1245, 0.5286], ["Nb", 0.9057, 0.1321, 0.9175], ["O", 0.6252, 0.7387, 0.636], ["Nb", 0.7643, 0.7145, 0.8414], ["Nb", 0.1459, 0.6373, 0.7671], ["O", 0.8207, 0.2673, 0.7263], ["O", 0.7893, 0.1415, 0.949], ["O", 0.5947, 0.065, 0.4105], ["Nb", 0.8362, 0.3945, 0.762], ["O", 0.208, 0.5472, 0.7328], ["O", 0.9283, 0.1491, 0.5865], ["Nb", 0.6896, 0.0419, 0.8403], ["O", 0.5692, 0.5954, 0.4241], ["O", 0.5461, 0.5733, 0.5753], ["Nb", 0.0311, 0.8145, 0.6372], ["Zr", 0.9981, 0.6241, 0.8572], ["O", 0.845, 0.836, 0.6031], ["O", 0.0638, 0.7662, 0.5905], ["O", 0.3128, 0.3413, 0.9011], ["Nb", 0.9372, 0.1659, 0.8211], ["Nb", 0.4114, 0.4197, 0.9285], ["O", 0.8641, 0.3907, 0.4366], ["O", 0.9386, 0.9636, 0.527], ["O", 0.258, 0.9694, 0.4898], ["O", 0.0309, 0.0383, 0.4492], ["O", 0.3753, 0.682, 0.7087], ["Nb", 0.6563, 0.5351, 0.7024], ["Nb", 0.8306, 0.2908, 0.676], ["O", 0.121, 0.2949, 0.5914], ["Nb", 0.9442, 0.6384, 0.6964], ["O", 0.0369, 0.5131, 0.5954], ["O", 0.188, 0.1676, 0.9869], ["Nb", 0.4703, 0.9669, 0.8043], ["O", 0.584, 0.6278, 0.7398], ["O", 0.5773, 0.1497, 0.9741], ["Zr", 0.8455, 0.0291, 0.6196], ["Nb", 0.3862, 0.8707, 0.9187], ["O", 0.7475, 0.5156, 0.5087], ["Nb", 0.5219, 0.7035, 0.4577], ["O", 0.0206, 0.7952, 0.9575], ["O", 0.5167, 0.0333, 0.4781], ["O", 0.7822, 0.5902, 0.5785], ["O", 0.1244, 0.9086, 0.8633], ["Zr", 0.946, 0.6411, 0.5775], ["O", 0.3695, 0.7333, 0.4503], ["Nb", 0.6331, 0.3035, 0.8647], ["O", 0.5726, 0.1381, 0.8719], ["O", 0.7257, 0.21, 0.8336], ["Zr", 0.8113, 0.8808, 0.9049], ["O", 0.2687, 0.7364, 0.7749], ["O", 0.9597, 0.9838, 0.9153], ["O", 0.5277, 0.9753, 0.9241], ["O", 0.5621, 0.3971, 0.8304], ["Nb", 0.8608, 0.4775, 0.9162], ["O", 0.7879, 0.1659, 0.6493], ["O", 0.7633, 0.8926, 0.9549], ["O", 0.1655, 0.9764, 0.9407], ["O", 0.3085, 0.5331, 0.9452], ["O", 0.5499, 0.9324, 0.8451], ["O", 0.9206, 0.8007, 0.684], ["O", 0.7388, 0.1656, 0.4563], ["O", 0.725, 0.9535, 0.4989], ["O", 0.8474, 0.735, 0.4569], ["Zr", 0.504, 0.6257, 0.6257], ["Nb", 0.5146, 0.1306, 0.9255], ["Zr", 0.8914, 0.446, 0.4931], ["O", 0.8947, 0.7533, 0.5322], ["O", 0.3513, 0.6661, 0.634], ["O", 0.432, 0.5641, 0.7847], ["O", 0.8483, 0.3769, 0.9552], ["O", 0.3837, 0.8766, 0.9745], ["O", 0.3162, 0.1685, 0.447], ["O", 0.0754, 0.8071, 0.4826], ["O", 0.0586, 0.5529, 0.6757], ["O", 0.0789, 0.1007, 0.8181], ["Nb", 0.2089, 0.0315, 0.8515], ["O", 0.9355, 0.2966, 0.7892], ["Nb", 0.597, 0.6531, 0.9245], ["O", 0.4145, 0.352, 0.9764], ["O", 0.6965, 0.7428, 0.8953], ["Nb", 0.028, 0.2235, 0.5575], ["O", 0.6404, 0.6586, 0.8157], ["O", 0.1449, 0.3791, 0.9472], ["Nb", 0.6735, 0.0257, 0.4538], ["O", 0.5828, 0.0666, 0.7929], ["O", 0.769, 0.6448, 0.6884], ["O", 0.7715, 0.4662, 0.8009], ["O", 0.682, 0.7732, 0.5458], ["Nb", 0.3679, 0.0296, 0.4605], ["O", 0.9196, 0.6698, 0.6371], ["O", 0.3647, 0.1435, 0.9351], ["O", 0.8056, 0.9523, 0.4236], ["O", 0.977, 0.5656, 0.5233], ["O", 0.2443, 0.4665, 0.6502], ["Nb", 0.7958, 0.9006, 0.5405], ["O", 0.4761, 0.8415, 0.7711]]}, "structure_after_r2scan": {"lattice_angstrom": [[11.782, 0.0, 0.0], [0.0, 11.782, 0.0], [0.0, 0.0, 36.567]], "sites_fractional": [["Ga", 0.9535, 0.9978, 0.408], ["In", 0.2933, 0.2772, 0.4047], ["Ga", 0.963, 0.4845, 0.4098], ["In", 0.2823, 0.7796, 0.405], ["Ga", 0.4907, 0.9941, 0.3809], ["In", 0.7613, 0.2626, 0.4092], ["Ga", 0.4813, 0.493, 0.395], ["In", 0.7561, 0.7759, 0.4107], ["As", 0.1084, 0.3705, 0.3714], ["As", 0.3725, 0.1379, 0.3543], ["As", 0.1003, 0.8709, 0.3709], ["As", 0.3745, 0.6332, 0.3586], ["As", 0.6165, 0.3668, 0.3641], ["As", 0.8802, 0.1345, 0.3636], ["As", 0.6171, 0.8539, 0.3566], ["As", 0.8752, 0.6294, 0.3682], ["Ga", 0.0036, 0.2527, 0.3241], ["In", 0.2346, 0.9906, 0.3236], ["Ga", 0.9994, 0.7453, 0.3249], ["In", 0.2373, 0.4936, 0.3246], ["Ga", 0.5042, 0.2523, 0.3199], ["In", 0.7489, 0.0002, 0.3229], ["Ga", 0.495, 0.7431, 0.3184], ["In", 0.7488, 0.5003, 0.3243], ["As", 0.1151, 0.125, 0.2819], ["As", 0.385, 0.375, 0.2819], ["As", 0.1151, 0.625, 0.2819], ["As", 0.385, 0.875, 0.2819], ["As", 0.6151, 0.125, 0.2819], ["As", 0.885, 0.375, 0.2819], ["As", 0.6151, 0.625, 0.2819], ["As", 0.885, 0.875, 0.2819], ["Ga", 0.0, 0.0, 0.2416], ["In", 0.25, 0.25, 0.2416], ["Ga", 0.0, 0.5, 0.2416], ["In", 0.25, 0.75, 0.2416], ["Ga", 0.5, 0.0, 0.2416], ["In", 0.75, 0.25, 0.2416], ["Ga", 0.5, 0.5, 0.2416], ["In", 0.75, 0.75, 0.2416], ["As", 0.1151, 0.375, 0.2014], ["As", 0.385, 0.125, 0.2014], ["As", 0.1151, 0.875, 0.2014], ["As", 0.385, 0.625, 0.2014], ["As", 0.6151, 0.375, 0.2014], ["As", 0.885, 0.125, 0.2014], ["As", 0.6151, 0.875, 0.2014], ["As", 0.885, 0.625, 0.2014], ["Ga", 0.0, 0.25, 0.1611], ["In", 0.25, 0.0, 0.1611], ["Ga", 0.0, 0.75, 0.1611], ["In", 0.25, 0.5, 0.1611], ["Ga", 0.5, 0.25, 0.1611], ["In", 0.75, 0.0, 0.1611], ["Ga", 0.5, 0.75, 0.1611], ["In", 0.75, 0.5, 0.1611], ["As", 0.1151, 0.125, 0.1208], ["As", 0.385, 0.375, 0.1208], ["As", 0.1151, 0.625, 0.1208], ["As", 0.385, 0.875, 0.1208], ["As", 0.6151, 0.125, 0.1208], ["As", 0.885, 0.375, 0.1208], ["As", 0.6151, 0.625, 0.1208], ["As", 0.885, 0.875, 0.1208], ["Ga", 0.0004, 0.9972, 0.0792], ["In", 0.2505, 0.2468, 0.0801], ["Ga", 0.0001, 0.4987, 0.08], ["In", 0.2501, 0.7499, 0.0809], ["Ga", 0.4991, 0.0031, 0.0816], ["In", 0.7596, 0.2433, 0.0787], ["Ga", 0.5055, 0.4996, 0.081], ["In", 0.749, 0.752, 0.0783], ["As", 0.1175, 0.374, 0.04], ["As", 0.3781, 0.1126, 0.0409], ["As", 0.1176, 0.8716, 0.0394], ["As", 0.3935, 0.6295, 0.0421], ["As", 0.6231, 0.3761, 0.0396], ["As", 0.8897, 0.1153, 0.0347], ["As", 0.618, 0.8933, 0.0398], ["As", 0.8837, 0.6192, 0.0378], ["Ga", 0.0411, 0.221, 0.9995], ["In", 0.2448, 0.9918, 0.9939], ["Ga", 0.0315, 0.7162, 0.0021], ["In", 0.2662, 0.4965, 0.0039], ["Ga", 0.4958, 0.2463, 0.0072], ["In", 0.7275, 0.0205, 0.9902], ["Ga", 0.4813, 0.783, 0.0049], ["In", 0.7675, 0.4807, 0.9954], ["O", 0.7721, 0.0365, 0.8859], ["O", 0.0061, 0.954, 0.6357], ["O", 0.7482, 0.8687, 0.8448], ["O", 0.9477, 0.5695, 0.9475], ["O", 0.7375, 0.396, 0.6718], ["O", 0.0045, 0.4662, 0.89], ["O", 0.1793, 0.1431, 0.8837], ["O", 0.9412, 0.7766, 0.886], ["O", 0.8289, 0.5815, 0.8718], ["O", 0.952, 0.3044, 0.5243], ["O", 0.5155, 0.524, 0.907], ["Zr", 0.0848, 0.9694, 0.4948], ["Zr", 0.6002, 0.4993, 0.7907], ["O", 0.8366, 0.041, 0.8115], ["O", 0.9966, 0.5431, 0.4566], ["Zr", 0.0993, 0.3925, 0.6321], ["O", 0.5383, 0.5084, 0.6697], ["Nb", 0.4212, 0.6808, 0.7565], ["O", 0.3268, 0.0201, 0.8114], ["O", 0.381, 0.4132, 0.4211], ["O", 0.3365, 0.964, 0.8817], ["O", 0.1355, 0.6099, 0.9862], ["O", 0.6147, 0.821, 0.4462], ["Zr", 0.2001, 0.222, 0.9335], ["O", 0.7543, 0.3658, 0.8876], ["Zr", 0.1164, 0.5385, 0.935], ["O", 0.0179, 0.1951, 0.9467], ["Nb", 0.6684, 0.6011, 0.5434], ["Zr", 0.245, 0.5954, 0.676], ["O", 0.8958, 0.6984, 0.8166], ["O", 0.7522, 0.914, 0.6585], ["O", 0.377, 0.9383, 0.4154], ["Nb", 0.097, 0.844, 0.9176], ["Nb", 0.9672, 0.6866, 0.487], ["O", 0.1187, 0.6602, 0.8948], ["O", 0.9763, 0.3068, 0.6614], ["O", 0.8931, 0.4885, 0.7308], ["O", 0.9338, 0.1996, 0.8706], ["O", 0.0936, 0.5718, 0.8124], ["O", 0.2512, 0.7864, 0.9224], ["O", 0.5584, 0.6912, 0.9719], ["Nb", 0.7758, 0.7665, 0.6479], ["O", 0.0234, 0.6799, 0.7369], ["O", 0.1468, 0.7391, 0.6672], ["O", 0.5381, 0.2956, 0.9115], ["O", 0.5547, 0.6311, 0.5028], ["O", 0.6655, 0.4081, 0.7432], ["O", 0.4753, 0.7511, 0.9046], ["O", 0.7206, 0.5513, 0.9426], ["O", 0.7541, 0.9858, 0.5745], ["O", 0.1133, 0.1079, 0.5291], ["Nb", 0.906, 0.126, 0.9179], ["O", 0.6246, 0.7199, 0.6372], ["Nb", 0.7643, 0.706, 0.8421], ["Nb", 0.1427, 0.6257, 0.7674], ["O", 0.8222, 0.2485, 0.7265], ["O", 0.7889, 0.1359, 0.949], ["O", 0.5951, 0.0601, 0.4111], ["Nb", 0.836, 0.3776, 0.7617], ["O", 0.2039, 0.5293, 0.7351], ["O", 0.9311, 0.1317, 0.5868], ["Nb", 0.6881, 0.0334, 0.8412], ["O", 0.5706, 0.5902, 0.4238], ["O", 0.5494, 0.5585, 0.5756], ["Nb", 0.0306, 0.7971, 0.6378], ["Zr", 0.9992, 0.6209, 0.8586], ["O", 0.8545, 0.8179, 0.6052], ["O", 0.0679, 0.7449, 0.5921], ["O", 0.3097, 0.3371, 0.9028], ["Nb", 0.9386, 0.1553, 0.8216], ["Nb", 0.4108, 0.4162, 0.9292], ["O", 0.8669, 0.3824, 0.4363], ["O", 0.9449, 0.9482, 0.5266], ["O", 0.263, 0.9599, 0.4892], ["O", 0.0335, 0.0298, 0.449], ["O", 0.3754, 0.6585, 0.7094], ["Nb", 0.6565, 0.5155, 0.702], ["Nb", 0.8317, 0.2705, 0.6762], ["O", 0.1247, 0.2754, 0.5913], ["Nb", 0.9456, 0.6189, 0.6953], ["O", 0.0368, 0.4927, 0.5964], ["O", 0.186, 0.1656, 0.9875], ["Nb", 0.4727, 0.9583, 0.8028], ["O", 0.5839, 0.608, 0.7393], ["O", 0.5771, 0.1479, 0.9752], ["Zr", 0.8492, 0.0113, 0.6193], ["Nb", 0.3873, 0.8676, 0.9201], ["O", 0.7509, 0.4983, 0.5096], ["Nb", 0.5239, 0.6952, 0.4581], ["O", 0.0208, 0.7889, 0.9576], ["O", 0.5211, 0.0265, 0.4787], ["O", 0.7842, 0.5769, 0.579], ["O", 0.1271, 0.9031, 0.8643], ["Zr", 0.9482, 0.622, 0.5772], ["O", 0.3719, 0.7259, 0.4512], ["Nb", 0.6348, 0.2955, 0.8655], ["O", 0.5765, 0.1313, 0.8733], ["O", 0.7261, 0.202, 0.8339], ["Zr", 0.8116, 0.874, 0.9057], ["O", 0.2673, 0.7237, 0.7736], ["O", 0.9598, 0.9778, 0.9166], ["O", 0.53, 0.9725, 0.9255], ["O", 0.5619, 0.3875, 0.8312], ["Nb", 0.8613, 0.4707, 0.9176], ["O", 0.7889, 0.1448, 0.6502], ["O", 0.7624, 0.8876, 0.9554], ["O", 0.1676, 0.9698, 0.9418], ["O", 0.3075, 0.5289, 0.9461], ["O", 0.5444, 0.9271, 0.8452], ["O", 0.917, 0.784, 0.6837], ["O", 0.7407, 0.1612, 0.4567], ["O", 0.7291, 0.9452, 0.4984], ["O", 0.8481, 0.7246, 0.4585], ["Zr", 0.5044, 0.6082, 0.6256], ["Nb", 0.5134, 0.127, 0.9272], ["Zr", 0.895, 0.431, 0.493], ["O", 0.9027, 0.7393, 0.533], ["O", 0.3514, 0.6487, 0.6353], ["O", 0.4339, 0.5568, 0.7872], ["O", 0.848, 0.372, 0.9571], ["O", 0.3859, 0.8736, 0.9755], ["O", 0.3218, 0.1636, 0.4483], ["O", 0.0789, 0.7943, 0.4813], ["O", 0.0591, 0.5284, 0.6769], ["O", 0.0802, 0.0909, 0.8186], ["Nb", 0.2108, 0.0261, 0.852], ["O", 0.9375, 0.2843, 0.7894], ["Nb", 0.5974, 0.6489, 0.9256], ["O", 0.4168, 0.3514, 0.9773], ["O", 0.6995, 0.7345, 0.896], ["Nb", 0.0306, 0.2063, 0.5573], ["O", 0.6452, 0.6442, 0.8155], ["O", 0.1433, 0.3751, 0.9494], ["Nb", 0.6763, 0.0211, 0.4536], ["O", 0.5878, 0.0568, 0.7927], ["O", 0.769, 0.6259, 0.6886], ["O", 0.7721, 0.4513, 0.8004], ["O", 0.6892, 0.7574, 0.545], ["Nb", 0.3731, 0.0239, 0.4605], ["O", 0.9224, 0.6493, 0.6382], ["O", 0.3629, 0.1378, 0.9377], ["O", 0.8083, 0.9462, 0.424], ["O", 0.9792, 0.5507, 0.5232], ["O", 0.246, 0.4467, 0.6509], ["Nb", 0.801, 0.8857, 0.5383], ["O", 0.4776, 0.8274, 0.7713]]}, "definitions": "The barrier for holes is the channel's valence edge less the insulator's, and that for electrons is the insulator's conduction edge less the channel's. By our own rule, the glass's valence edge passes over one filled level for every 20 anions, which in oxides usually puts it 0.2 to 0.7 eV under the highest, and with nitrogen can put it further. Its conduction edge passes over up to as many empty levels that are spread over fewer than ten atoms.", "run_times": ["r²SCAN and HSE06 on the channel's crystal in our DFT code (8 atoms): 279 s on 16 vCPUs (AMD EPYC).", "melt, quench and vibrations of the glass with PET-MAD, 6 runs (97 atoms): 950 to 1,126 s each on 4 vCPUs (Intel Xeon).", "r²SCAN relaxation of the glass in our DFT code, 6 runs (97 atoms): 210 to 1,498 s each on 16 vCPUs (AMD EPYC, Intel Xeon).", "levels of the glass in our DFT code, once with HSE06 and twice with dielectric-dependent PBE0, 6 runs (97 atoms): 181 to 534 s each on 16 vCPUs (AMD EPYC, Intel Xeon).", "melt and quench of the insulator on the channel with PET-MAD, 10 runs (234 atoms): 508 to 1,313 s each on 16 vCPUs (AMD EPYC, Intel Xeon).", "r²SCAN relaxation of the stack in our DFT code, 10 runs (234 atoms): 307 to 776 s each on 16 vCPUs (AMD EPYC, Intel Xeon)."]}